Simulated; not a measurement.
{"formula": "GaBO3", "space_group": "R-3c", "property": "refractive index and optical absorption", "method": {"name": "r²SCAN by independent particles, moved to HSE06's gap, without excitons, local fields, phonons or spin–orbit coupling", "program": "dft", "known_error": "In our tests on 54 crystals with direct gaps over 1.2 eV, it missed the refractive index measured below the gap by 3% on average, while Abbe numbers were about a quarter too high, and absorption near the edge was often only half the measured."}, "notes": ["The onsets share the error of HSE06's gap. In our tests on 19 crystals other than halides to which it gave over 6 eV, HSE06 missed the measured gap, mostly an edge of absorption, by 0.65 eV on average, and was usually too narrow.", "The remaining notes are on the crystal's structure and ground state.", "The gap in r²SCAN is typically 20 to 30% too narrow, by our tests."], "structure": {"cell": {"a": 4.572, "c": 14.198}, "sites": [["Ga", "6b", 0, 0, 0], ["B", "6a", 0, 0, 0.25], ["O", "18e", 0.301, 0, 0.25]], "relaxed_in": "r²SCAN", "starting_structure": "a measured one from the Crystallography Open Database"}, "values": {"refractive_index_at_long_wavelengths": 1.8, "electronic_permittivity": 3.23, "refractive_index_at_589_nm": 1.81, "refractive_index_at_589_nm_by_polarisation": {"across c": 1.84, "along c": 1.76}, "birefringence_at_long_wavelengths": 0.073, "birefringence_at_589_nm": 0.075, "abbe_number": 70, "onset_of_direct_absorption_at_1_per_μm_eV": 6.28, "onset_above_band_gap_eV": 0.02, "onset_of_direct_absorption_at_10_per_μm_eV": 8.04, "direct_absorption_at_589_nm_per_μm": 0, "efficiency_of_an_ideal_solar_cell_0.5_μm_thick_by_direct_absorption_percent": 0.0}, "ground_state": {"method": "r²SCAN", "program": "dft", "energy_above_hull_meV_per_atom": 0, "magnetic_order": "none"}, "notes_on_the_results": {"notes": ["Every transition is moved up by 1.22 eV, which makes the least direct gap 6.26 eV, as in HSE06. That is also its band gap.", "The transition across r²SCAN's least direct gap, at Γ, is allowed: its Kane energy 2|p|²/m is 2.7 eV, as a mean over polarisations (4.0 across c and 0.00 along c). That is summed over the 2 transitions within about 0.03 eV of the lowest.", "Some polarisation reaches 1 per μm at 6.27 eV, and at 7.06 eV all of them do, a spread of 0.79 eV. By axis, it is first reached at 6.27 eV across c and 7.06 eV along c.", "Up to 13 eV, the mean ε₂, smoothed, has peaks of 3.6 at 9.1 eV and 4.8 at 10.3 eV."]}, "run_times": {"this_property": ["HSE06 single point with band energies (10 atoms, 4×4×4 k-mesh, bands at 1 k-point): 9 s on 16 vCPUs (Intel Xeon).", "r²SCAN single point with independent-particle optics, 2 runs (10 atoms, 200 k-points): 6 s (1 k-point for the optics, 17 empty bands) and 1.8 min (23 empty bands) on 4 vCPUs (Intel Xeon).", "Together these used 9.9 vCPU-minutes."]}}